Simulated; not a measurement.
{"formula": "Na2CrTi2Se6", "space_group": "P-1", "property": "band gap", "method": {"name": "HSE06, without phonons or spin–orbit coupling", "program": "dft", "known_error": "In our tests on 44 magnetic insulators of 3d metals, HSE06 missed the measured gap, mostly an edge of absorption, by 0.7 eV on average, and was usually too wide."}, "notes": ["The least direct gap is taken within one spin.", "HSE06's band edges were sought on its k-mesh, at points where the ground state's bands lie at or near their edges, and where its own levels pointed to a narrower gap. So a place that symmetry doesn't fix is usually taken from those bands, and is only rough.", "HSE06 can open a false gap in a magnetic chalcogenide, pnictide or intermetallic compound of V, Cr, Fe, Co or Ni that is really a metal, or make a real gap far too wide: in one of our tests three times the measured one.", "Coordinates of k are in the reciprocal axes of the conventional cell.", "The remaining notes are on the crystal's structure and ground state.", "r²SCAN can choose the wrong magnetic order, or give one to a crystal that really has none."], "caution": "The crystal's structure or ground state is in some doubt; see the notes after the results.", "values": {"band_gap_eV": 1.17, "gap_type": "indirect", "valence_top_at": "near k = (0.18, −0.11, 0.21)", "conduction_bottom_at": "near k = (−0.12, 0.25, 0.13)", "least_direct_gap_eV": 1.26, "least_direct_gap_at": "near k = (0.12, 0.25, 0.38)"}, "structure": {"cell": {"a": 6.34, "b": 6.379, "c": 7.377, "alpha": 72.56, "beta": 82.29, "gamma": 60.4}, "sites": [["Na", "2i", 0.3287, 0.8255, 0.4984], ["Cr", "1a", 0, 0, 0], ["Ti", "2i", 0.3474, 0.3064, 0.0005], ["Se", "2i", 0.0024, 0.2603, 0.2024], ["Se", "2i", 0.3182, 0.0801, 0.7808], ["Se", "2i", 0.3329, 0.5965, 0.2024]], "relaxed_in": "r²SCAN", "starting_structure": "a calculated one from the Alexandria database"}, "ground_state": {"method": "r²SCAN", "program": "dft", "energy_above_hull_meV_per_atom": 9, "band_gap_eV": 0.36, "magnetic_order": "ferromagnetic", "kind_of_order_is_decided_in_this_method": false}, "notes_on_the_results": {"notes": ["At their nearest, the two edges' k-points lie 0.29 Å⁻¹ apart.", "Both edges belong to the majority spin.", "The remaining notes are on the crystal's structure and ground state.", "The crystal's relaxation began in space group C2/m with 11 atoms in the primitive cell, and didn't keep that symmetry.", "The magnetic order is undecided, since an order that lay near or below parallel spins in rougher runs has no final run on this structure."]}, "run_times": {"this_property": ["HSE06 single point with band energies (11 atoms, 32 k-points, bands at 5 k-points, spin-polarised): 38 s on 16 vCPUs (AMD EPYC)."]}}